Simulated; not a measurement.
{"title": "Infrared bands before and after a step. GeH₄(g) → GeH₃* + H*, at two bonded surface atoms (bare Ge and bare Ge) on otherwise H-covered Ge(110)", "sort": "dissociative adsorption", "process": "epitaxy on Ge from the vapour, or its doping, pretreatment or contamination", "equation": "GeH₄(g) → GeH₃* + H*", "surface": "H-covered Ge(110): unreconstructed. Each dangling bond bears H, except at the reacting site. The site is two bonded surface atoms (Ge and Ge), which are bare. What it costs to uncover a site isn't counted. In the equation, * marks a group on the surface.", "molecules": ["germane"], "series": [{"series": "dissociative adsorption, as the crystal changes (reaction: GeH₄(g) → GeH₃* + H*; face: (110); cover of the other sites: H; site: two bonded surface atoms)", "what_changes": "the crystal", "here": "Ge, at two bonded surface atoms (bare Ge and bare Ge)"}, {"series": "dissociative adsorption, as the reaction changes (crystal: Ge; face: (110); cover of the other sites: H; at two bonded surface atoms (bare Ge and bare Ge))", "what_changes": "the reaction", "here": "GeH₄(g) → GeH₃* + H*"}, {"series": "dissociative adsorption, as the face changes (reaction: GeH₄(g) → GeH₃* + H*; crystal: Ge; cover of the other sites: H)", "what_changes": "the face", "here": "(110), at two bonded surface atoms (bare Ge and bare Ge)"}], "method": {"structures": "The slab has 5 atomic layers, and was built at the bulk's r²SCAN+rVV10 lattice constants. Its lowest layer is held, as is the underside's ending of H. The top's reconstruction and cover were chosen, and weren't tested against others. A learned potential (or in a few steps a rule) proposed the step's product, and r²SCAN+rVV10 in our DFT code relaxed it and the surface before the step. Lower forms may exist. The periodic cell is 12.00 by 11.31 Å at 90°, with about 10 Å of vacuum along z. For this record each method relaxed all but the 24 held atoms again, in that same cell, by our quasi-Newton optimiser on VASP's forces, to 0.015 eV/Å unless a doubt says otherwise.", "dft": "Plane-wave PAW DFT in VASP 6.6.1, with a cutoff of 520 eV, a 2×2 mesh of k-points shifted from Γ by 0.5 and 0.5 of a step, Gaussian smearing of 0.02 eV, a dipole correction, and no spin unless a note says so. The slab's Ge has no semicore shells, but for some or all of the atoms that move. A value is r²SCAN+rVV10's unless it names another method.", "vibrations": "Each method's force constants are from central differences of its forces, at ±0.03 Å, or ±0.015 Å for an H on C, N, O, F or another H. Only the atoms whose positions are listed move: the added and the reacting groups, some other groups whose bond to H the step stretches, shortens or turns, and some of the atoms that hold them. The others are held in place, and atoms that a translation of the slab relates share their constants.", "bands": "A band gathers nearby modes with one assignment, and gives their summed intensity and their mean wavenumber, weighted by the intensities of r²SCAN+rVV10's modes. Another method's modes, and those with every moving H replaced by D, are matched by overlap, and left out where that is poor. Modes under 300 cm⁻¹ aren't given, nor the slab's own, nor most that are dark because like groups move out of phase. A band's coupling is the kinetic energy that the held neighbours would have as free masses, as a share of its own. It's stated from 4%, where the band is less sure, and the band is left out from 8%, or from 30% for a ligand's own motion. Some that are given still lie among the slab's own phonons, and would mix with them.", "assignments": "Our code makes the assignments, by each bond's share of the potential energy and the bends' kinetic energies. Shares are rough for bends, and for bonds in a ring or a bridge, so a name with a share under half is unsure too. “On” lists a group's bonded neighbours, and a dash says nothing of a bond's order. Symmetric and antisymmetric compare a bridge's bonds to like atoms, and otherwise the like bonds of the atom that is named first. A force constant is the Cartesian one between the bond's two atoms, along the bond, and not a valence one.", "intensities": "An intensity is the usual double-harmonic one, per mole of cells, for only the named directions of the field. The normal one is from the slope of the whole cell's dipole, so it includes the slab's screening, and is that for a field in the vacuum. That slope is found from the forces in fields of ±0.1 V/Å. No in-plane one is given for a structure with spin, a gap under 0.5 eV or Born charges that failed our checks, where a band that looks weak may be strong for a field along the surface.", "anharmonicity": "“With anharmonicity” is an estimate for stretches of H, which takes each bond as a Morse oscillator whose exponent is from DFT's forces at ±0.06 Å, with one exponent for all of a carbon's H. It's rough for hydrogen-bonded groups."}, "known_errors": ["Against 31 measured bands of groups on semiconductors, r²SCAN+rVV10's wavenumbers (with anharmonicity for stretches of H, and otherwise harmonic) are a median 0.6% off, or 12 cm⁻¹, with 12 too high. 30 are within 6%, and the worst is 7% off. Of 23 differences of 20 cm⁻¹ or more between like bands, 23 have the right sign, and their median error is 30%. That passed our marks, which were a median of 2.5%, nine in ten within 6%, four signs in five, and differences to 50%.", "Intensities weren't checked on surfaces. In 21 measured bands of 8 small gases, r²SCAN+rVV10's are a median 18% off, and lie between 0.7 and 1.6 times the measured ones, which are themselves unsure by 10 to 20%.", "On 10 structures, letting one more shell of atoms move moved the bands above 1200 cm⁻¹ by a median of under 0.1% (at most 0.9%), and moved or split the lower ones by a median 0.7% (at most 7.4%). The former's intensities of over 10 km/mol changed by a median of under 1% (at most 87%).", "On 10 structures, a cutoff of 800 eV with finer grids (or on a metal a finer k-mesh and semicore shells) moved the bands above 1200 cm⁻¹ by a median 0.4% (at most 0.9%), and moved or split the lower ones by a median 0.2% (at most 2.1%). The former's intensities of over 10 km/mol changed by a median 3% (at most 25%).", "Wavenumbers are unscaled, and are for this one structure at rest, with its periodic images moving in phase. Overtones, Fermi resonances, line widths, temperature, other conformers and sites, and coupling to groups that are held are all left out."], "before_the_step": {"moving_atoms": "GeH", "modes_given": "3 of 6", "bands": [{"assignment": "Ge–H stretch of GeH on three Ge", "at": "Ge5", "modes": 1, "harmonic_per_cm": {"r²SCAN+rVV10": 2020, "rev-vdW-DF2": 1924, "PBEsol": 1958}, "with_anharmonicity_per_cm": 1939, "harmonic_with_D_per_cm": 1438, "bond_Å": {"r²SCAN+rVV10": 1.55, "rev-vdW-DF2": 1.566, "PBEsol": 1.558}, "force_constant_eV_per_Å2": 14.3}, {"assignment": "bend of GeH on three Ge", "at": "Ge5", "modes": 2, "harmonic_per_cm": {"r²SCAN+rVV10": 579, "rev-vdW-DF2": 547, "PBEsol": 546}, "range_per_cm": [566, 580], "harmonic_with_D_per_cm": 413, "normal_intensity_km_per_mol": {"r²SCAN+rVV10": 1.5, "rev-vdW-DF2": 1.6, "PBEsol": 1.2}}], "agreement": "rev-vdW-DF2's wavenumbers lie a mean 5.1% below r²SCAN+rVV10's. PBEsol's wavenumbers lie a mean 4.4% below r²SCAN+rVV10's.", "positions_Å": "Ge5 5.95 4.33 13.97; H76 6.07 3.37 15.19"}, "after_the_step": {"moving_atoms": "Ge₄H₅", "modes_given": "14 of 27", "bands": [{"assignment": "antisymmetric Ge–H stretch of GeH₃ on Ge", "at": "Ge83", "modes": 2, "harmonic_per_cm": {"r²SCAN+rVV10": 2136, "rev-vdW-DF2": 2060, "PBEsol": 2074}, "range_per_cm": [2130, 2159], "with_anharmonicity_per_cm": 2058, "harmonic_with_D_per_cm": 1522, "normal_intensity_km_per_mol": {"r²SCAN+rVV10": 1.1, "rev-vdW-DF2": 0.7, "PBEsol": 3.4}, "bond_Å": {"r²SCAN+rVV10": 1.529, "rev-vdW-DF2": 1.541, "PBEsol": 1.537}, "force_constant_eV_per_Å2": 15.8}, {"assignment": "symmetric Ge–H stretch of GeH₃ on Ge", "at": "Ge83", "modes": 1, "harmonic_per_cm": {"r²SCAN+rVV10": 2112, "rev-vdW-DF2": 2030, "PBEsol": 2047}, "with_anharmonicity_per_cm": 2034, "harmonic_with_D_per_cm": 1498, "bond_Å": {"r²SCAN+rVV10": 1.532, "rev-vdW-DF2": 1.544, "PBEsol": 1.539}, "force_constant_eV_per_Å2": 15.6}, {"assignment": "Ge–H stretch of GeH on three Ge", "at": "Ge4 Ge5", "modes": 2, "harmonic_per_cm": {"r²SCAN+rVV10": 2043, "rev-vdW-DF2": 1949, "PBEsol": 1980}, "range_per_cm": [2039, 2044], "with_anharmonicity_per_cm": 1961, "harmonic_with_D_per_cm": 1454, "bond_Å": {"r²SCAN+rVV10": 1.545, "rev-vdW-DF2": 1.56, "PBEsol": 1.553}, "force_constant_eV_per_Å2": 14.7}, {"assignment": "antisymmetric deformation of GeH₃ on Ge", "at": "Ge83", "modes": 2, "harmonic_per_cm": {"r²SCAN+rVV10": 871, "rev-vdW-DF2": 839, "PBEsol": 830}, "range_per_cm": [871, 875], "harmonic_with_D_per_cm": 619}, {"assignment": "umbrella of GeH₃ on Ge", "at": "Ge83", "modes": 1, "harmonic_per_cm": {"r²SCAN+rVV10": 768, "rev-vdW-DF2": 739, "PBEsol": 726}, "harmonic_with_D_per_cm": 551}, {"assignment": "bend of GeH on three Ge", "at": "Ge4 Ge5", "modes": 4, "harmonic_per_cm": {"r²SCAN+rVV10": 572, "rev-vdW-DF2": 541, "PBEsol": 542}, "range_per_cm": [566, 578], "harmonic_with_D_per_cm": 410}, {"assignment": "rock of GeH₃ on Ge", "at": "Ge83", "modes": 2, "harmonic_per_cm": {"r²SCAN+rVV10": 455, "rev-vdW-DF2": 436, "PBEsol": 434}, "range_per_cm": [454, 463], "harmonic_with_D_per_cm": 333, "normal_intensity_km_per_mol": {"r²SCAN+rVV10": 1.8, "rev-vdW-DF2": 1.5, "PBEsol": 1.4}}], "agreement": "rev-vdW-DF2's wavenumbers lie a mean 4.2% below r²SCAN+rVV10's, and it agrees on the order of 6 of 6 pairs of bands 20 to 200 cm⁻¹ apart. PBEsol's wavenumbers lie a mean 4.2% below r²SCAN+rVV10's, and it agrees on the order of 6 of 6 pairs of bands 20 to 200 cm⁻¹ apart.", "positions_Å": "Ge4 2.00 4.24 13.94; Ge5 5.98 4.25 13.96; Ge8 3.99 5.65 14.00; H76 5.98 3.36 15.22; Ge83 3.86 6.70 16.19; H84 2.00 3.35 15.20; H85 4.26 8.17 16.23; H86 2.42 6.57 16.70; H87 4.78 5.91 17.13"}, "difference_spectrum": {"about": "r²SCAN+rVV10's harmonic spectrum of the moving groups alone, after the step less before, for a field along the normal, with Gaussian lines 20 cm⁻¹ wide at half height. These are its largest peaks above 950 cm⁻¹ that come from the bands given, each as the km/mol of one line of the same height. A band that only shifts makes a loss beside a gain, though one of the two can be too low or too weak to be listed. Gases aren't included. Nor are any groups that were held, whose intensities can change by as much or more, as an adsorbate screens or turns them.", "peaks": [{"per_cm": 2112, "mostly": "symmetric Ge–H stretch of GeH₃ on Ge"}, {"per_cm": 2043, "mostly": "Ge–H stretch of GeH on three Ge"}, {"per_cm": 2019, "mostly": "Ge–H stretch of GeH on three Ge"}], "held_groups": "By PBEsol's forces in fields of ±0.1 V/Å, and with each bond as a local mode, the held bonds' stretches' summed normal intensity goes from 133 to 113 km/mol for 9 Ge–H."}, "run_times": ["r²SCAN+rVV10 relaxation in VASP, after a rough warm-up in PBEsol, 2 runs (82 to 87 atoms): 1,030 to 1,040 s each on 32 vCPUs (AMD EPYC, Intel Xeon).", "r²SCAN+rVV10 force constants and dipole derivatives by finite differences in VASP, after a rough warm-up in PBEsol, 4 runs (82 to 87 atoms): 1,763 to 9,649 s each on 32 vCPUs (AMD EPYC, Intel Xeon).", "r²SCAN+rVV10 forces in two fields along the normal in VASP, after a rough warm-up in PBEsol, 2 runs (82 to 87 atoms): 711 to 1,143 s each on 32 vCPUs (AMD EPYC, Intel Xeon).", "rev-vdW-DF2 relaxation in VASP, after a rough warm-up in PBEsol, 2 runs (82 to 87 atoms): 1,149 to 1,954 s each on 16 vCPUs (AMD EPYC).", "rev-vdW-DF2 force constants and dipole derivatives by finite differences in VASP, after a rough warm-up in PBEsol, 3 runs (82 to 87 atoms): 1,995 to 8,163 s each on 16 vCPUs (AMD EPYC, Intel Xeon).", "rev-vdW-DF2 forces in two fields along the normal in VASP, after a rough warm-up in PBEsol, 2 runs (82 to 87 atoms): 605 to 711 s each on 16 vCPUs (AMD EPYC, Intel Xeon).", "PBEsol relaxation in VASP, after a rough warm-up in PBEsol, 2 runs (82 to 87 atoms): 430 to 817 s each on 16 vCPUs (AMD EPYC).", "PBEsol force constants and dipole derivatives by finite differences in VASP, after a rough warm-up in PBEsol, 3 runs (82 to 87 atoms): 2,015 to 4,264 s each on 16 vCPUs (AMD EPYC).", "PBEsol Born charges by perturbation theory in VASP, after a rough warm-up in PBEsol, 2 runs (82 to 87 atoms): 2,120 to 8,399 s each on 16 vCPUs (AMD EPYC, Intel Xeon).", "PBEsol forces in two fields along the normal in VASP, after a rough warm-up in PBEsol, 2 runs (82 to 87 atoms): 370 to 433 s each on 16 vCPUs (AMD EPYC)."]}